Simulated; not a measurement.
{"fragment": "OOH", "formula": "HO2", "covered_by": "cod*, 2 in the cell, or 1.3 a nm²", "abbreviations": {"cod": "1,5-cyclooctadiene, C8H12"}, "face": "Ru(0001)", "about": "Part of a network of reactions for the thermal atomic layer deposition of Ru on itself. The slab was cut from the crystal at rev-vdW-DF2's lattice (a = 2.711, c = 4.276 Å), and is 6.4 Å thick, with its lowest 50% of atoms held. In rev-vdW-DF2's tests of this slab with Cl, CO and an adatom, a finer k-mesh than the energies' moved an energy of adsorption by up to 0.01 eV (0.5%), a wider cell (where the site was the same) by 0.01 eV (0.6%), and more held layers by 0.07 eV (3.3%), where the percentages are of those energies' mean size.", "method": "Plane-wave PAW DFT in our DFT code. rev-vdW-DF2 made the structures and vibrations, from starts that learned potentials proposed, and r²SCAN+rVV10, optB88-vdW and RPBE are single points on those structures. optB88-vdW is close kin to rev-vdW-DF2, so their agreement shows little. RPBE has no dispersion, so it binds large fragments too weakly, to the slab and to each other. A star marks what is adsorbed. Energies are electronic, with no zero-point energy unless they say so. PET-MAD ran with D3 dispersion. The slab is Ru100, with its lowest 50 atoms held, in a cell of 1.59 nm² by 25 Å, with a dipole correction. Its k-mesh is 2×2 shifted for structures and 3×3 shifted for energies, which are extrapolated from a Gaussian smearing of 0.2 eV. Each energy had a search for lower electronic states. rev-vdW-DF2's also tested for a magnet, and the other methods have spin only where it found one. In a bond or a structure the slab's atoms are marked (s) and the layer's (l), and z is from the slab's highest atom under the layer alone. Atoms count as bonded within 1.22 times the sum of their covalent radii plus 0.1 Å, and hollows of different stacking aren't told apart. The layer's copies are spectators, and whatever the equation names is added to them. Every structure has that same count, which stay whole on the slab but are arranged anew, and its energy is taken against the layer alone, as its own search arranged it, which needn't be the lowest way. What is added can squeeze the spectators into the rest of a small cell, which can cost more than on a wide face at this coverage. Only a metal atom that is added, bare or in a complex, may bond to spectators, and not if one of its ligands is their like. Any other bond to one counts as another species, and so as another step. Whether such a layer would form, or last at a process's temperature, isn't tested here.", "the_layer_alone_in_rev-vdW-DF2": {"copies_by_their_bonds": {"C to 2 Ru (×4); H to 1 Ru (×4)": 1, "C to 1 Ru (×4); H to 1 Ru (×2)": 1}}, "known_errors": ["Against 9 binding energies of H, O and small molecules on Ru, Rh and Ir, derived from measurements, the mean absolute error was 0.33 eV (29% of the mean size) in rev-vdW-DF2, 0.49 (43%) in r²SCAN+rVV10, 0.33 (29%) in optB88-vdW and 0.29 (25%) in RPBE. In rev-vdW-DF2, all of them were too strong. RPBE's error is mostly that of NH₃ and two alkanes, which it binds too weakly or not at all. In rev-vdW-DF2, 7 differences between them of over 0.2 eV (0.61 on average) were 25% off, and 100% had the right sign. So rev-vdW-DF2 missed our pass mark (0.2 eV and 25%, with differences under 50% off and 85% right in sign). Trends between faces are barely tested. No measured case had a halogen, a precursor or a large ligand, or was on Mo or a compound.", "That check is of clean faces. Among spectators only two values were checked, water's binding among O on Ru and CO's barrier to burning among O on Rh (with 0.44 of a layer, against the measured 0.5), and the mean absolute error was 0.18 eV (20% of the mean size) in rev-vdW-DF2, 0.33 (37%) in r²SCAN+rVV10, 0.18 (21%) in optB88-vdW and 0.27 (30%) in RPBE. These are too few for a pass.", "A lower arrangement may exist. A fragment that is no step's reactant has seldom had such a start.", "Of 161 random states and tops on covered faces, a search twice as long from another seed found one lower by over 0.1 eV for 29 (18%), by 1.12 eV at most, and only a higher one for 25. It found one for 1 of the 2 that had none.", "In 14 random cases with no spin in the narrower cells, VASP's r²SCAN+rVV10 gave the saddles' heights over their two ends within 0.008 eV of this program's on average (1.0% of their mean size), and 0.04 eV at worst."], "search": "The learned potential PET-MAD relaxed 69 starts, and then 32 changes to the lowest. Some were set aside, as it broke up (60 starts); a spectator broke up (5 starts). Another learned potential relaxed the lowest again. DFT relaxed 3 of the proposed structures.", "outcome": "No minimum was found in which it and the layer both stay whole, with no bond between them that would count as another species. In rev-vdW-DF2 the lowest of the starts that broke gave OH* + O*.", "run_times": ["a search for a fragment's layers with the learned potential PET-MAD (260 atoms): 7,534 s on 16 vCPUs (AMD EPYC).", "anneals by molecular dynamics, and relaxations with a learned potential, and not DFT (140 atoms): 61 s on one shared H100.", "relaxations with a learned potential, and not DFT, 2 runs (140 to 143 atoms): 1 s each on one shared H100.", "rev-vdW-DF2 relaxation of a slab in our DFT code, 7 runs (140 to 143 atoms): 224 to 1,024 s each on 16 vCPUs (AMD EPYC, Intel Xeon).", "rev-vdW-DF2 single point on a slab in our DFT code, with a search for lower electronic states, 2 runs (140 atoms): 154 to 1,228 s each on 16 vCPUs (AMD EPYC, Intel Xeon).", "a search for a fragment's poses with the learned potential PET-MAD (103 atoms): 250 s on 16 vCPUs (Intel Xeon).", "a search for a fragment's poses among spectators with the learned potential PET-MAD (143 atoms): 942 s on 16 vCPUs (Intel Xeon).", "r²SCAN+rVV10 single point on a slab in our DFT code, with a search for lower electronic states (140 atoms): 619 s on 16 vCPUs (AMD EPYC).", "optB88-vdW single point on a slab in our DFT code, with a search for lower electronic states (140 atoms): 165 s on 16 vCPUs (AMD EPYC).", "RPBE single point on a slab in our DFT code, with a search for lower electronic states (140 atoms): 106 s on 16 vCPUs (AMD EPYC)."]}